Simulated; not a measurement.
{"formula": "Bi4NbO8Br", "space_group": "Pbcn", "property": "point defect", "of": {"defect": "Br vacancy"}, "method": {"name": "DD-RSH-CAM supercell at one k-point, with the atoms held where r²SCAN left them after a search in PBEsol, and corrected for its size", "program": "VASP 6.6.1, with our DFT code for the band gap and the permittivities, and pydefect 0.10.1 for the correction", "known_error": "Seven anion vacancies' levels were 0.2 eV from measured ones on average."}, "notes": ["The exact exchange is cut off at 9.5 Å, the radius of a sphere of the supercell's volume, but the nearest images lie only 11.2 Å apart. A bond's or an ion's electrons spread over an Å or two, so they partly exchange with their own copies, which lowers the valence band, and can put a level in DD-RSH-CAM too high in the gap by perhaps 0.2 eV.", "The remaining notes are on the crystal's structure and ground state.", "With spin–orbit coupling a gap in r²SCAN is usually too narrow, so it needn't be nearer the real one than the gap without."], "caution": "Some of these results are doubtful; see the notes after them.", "structure": {"cell": {"a": 5.52, "b": 5.577, "c": 29.411}, "sites": [["Bi", "8d", 0.0095, 0.4906, 0.0725], ["Bi", "8d", 0.0224, 0.0599, 0.8405], ["Nb", "4c", 0, 0.5049, 0.25], ["O", "8d", 0.094, 0.4303, 0.8141], ["O", "8d", 0.2426, 0.2538, 0.6096], ["O", "8d", 0.2481, 0.2035, 0.7357], ["O", "8d", 0.2498, 0.2444, 0.8918], ["Br", "4a", 0, 0, 0]], "relaxed_in": "r²SCAN", "starting_structure": "a calculated one from the Materials Project"}, "values": {"stable_charges": null, "transition_levels": null}, "ground_state": {"method": "r²SCAN", "program": "our DFT code", "energy_above_hull_meV_per_atom": 0, "magnetic_order": "none"}, "notes_on_the_results": {"notes": ["By its imaginary polar vibration the perfect crystal would distort at 0 K, and these numbers are for the undistorted form.", "Charges from +1 to −1 were calculated, in a supercell of 224 atoms whose images lie 11.2 Å apart. There, at one mean-value k-point, away from Γ, VASP relaxed five defect structures with PBEsol, and then, with r²SCAN, the best at each charge that the defect held. A relaxation stops, often at its first step in the second functional, once it is predicted to gain under 4 meV more in the first or 8 meV in the second, and that gain is counted. One that runs out of steps may have up to 50 meV left. The size correction (after Kumagai and Oba) uses a static permittivity taken as 29 to 42 by axis. In our DFT code's perturbation theory with r²SCAN a polar vibration is imaginary, at 43i cm⁻¹, so the crystal has no static permittivity of its own, and that vibration is taken as real and very soft.", "VASP then ran DD-RSH-CAM on three of the defect's structures and on the perfect cell, with the atoms held. Those are the states that were stable in r²SCAN or might become so, and the hybrid hasn't tested any other charge. The valence-band top is the perfect cell's highest level, moved by r²SCAN's step from its k-point to the true top, and the gap of 3.3 eV is DD-RSH-CAM's by our DFT code. These values leave out spin–orbit coupling, which narrows the ground state's gap by 0.24 eV. DD-RSH-CAM's share of exact exchange falls from 100% at short range to 17% at long range, which is the inverse of the crystal's electronic permittivity, and is half way between at 0.4 Å. Where a band edge is made of d levels whose shell isn't full, DD-RSH-CAM's gap can be far too wide: by 1 to 3 eV in the monoxides from MnO to NiO (Liu et al., 2020, J. Phys.: Condens. Matter 32, 015502). In our tests it is 0.7 eV too wide in TiO₂, whose shell is empty, and in LiCoO₂, whose cobalt has no moment, it is 6.5 eV where HSE06 gives 4.2.", "Its levels in DD-RSH-CAM aren't settled, since the exact exchange reaches too far for a supercell of this shape.", "Counting from the valence-band top, the study from r²SCAN's energies, in HSE06's gap of 2.8 eV, has (+1/0) shallow, under 0.01 eV from the conduction-band bottom by a hydrogen-like model.", "These further numbers aren't settled. By DD-RSH-CAM's own states, at +1, 0 and −1, the charge is +1 throughout the gap.", "The remaining notes are on the crystal's structure and ground state.", "The crystal's relaxation began in space group Pna2_1 with 56 atoms in the primitive cell, and ended within 0.03 Å of the higher symmetry of space group Pbcn.", "The ground state's band edges weren't searched for again with spin–orbit coupling, so its gap with that may be too wide.", "Without spin–orbit coupling, a wide gap in r²SCAN of an oxide of Bi is typically within about 10% of the measured edge of absorption."]}, "run_times": {"this_property": ["Our DFT code, r²SCAN DFPT permittivity and Born charges with their ground state (56 atoms, 25 k-points, further k-points of its own for the field's response): 2.3 min on 16 vCPUs (AMD EPYC).", "Our DFT code, RPA@r²SCAN dielectric matrix at one q-point with its ground state (56 atoms, 2 k-points, 3,777 empty bands, 100 eV screening cutoff): 5.6 min on 16 vCPUs (AMD EPYC).", "Our DFT code, DD-RSH-CAM single point (56 atoms, 12 k-points): 7.0 min on 32 vCPUs (Intel Xeon).", "Our DFT code, DD-RSH-CAM's screened stand-in single point with band energies (56 atoms, 12 k-points, bands at 2 k-points): 9.9 min on 32 vCPUs (Intel Xeon).", "Our DFT code, r²SCAN single point, 2 runs (56 atoms): 14 s (18 k-points) and 39 s (48 k-points) on 16 vCPUs (AMD EPYC).", "Our DFT code, HSE06 single point with band energies (56 atoms, 12 k-points, bands at 2 k-points): 5.7 min on 32 vCPUs (AMD EPYC).", "Our DFT code, r²SCAN single point with band energies (56 atoms, 30 k-points, bands at 4 k-points): 25 s on 16 vCPUs (AMD EPYC).", "Our DFT code, r²SCAN DFPT Γ-point phonons, permittivity and Born charges with their ground state (56 atoms, 25 k-points, further k-points of its own for the field's response): 8.0 min on 16 vCPUs (AMD EPYC).", "pydefect, finite-size charge corrections, 7 runs: 3 to 5 s each on 4 vCPUs (AMD EPYC), summing to 28 s.", "Its runs, timed or not, include those on the perfect crystal, and the semilocal search for the defect's structures."]}}